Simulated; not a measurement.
{"formula": "BaYbFe4O7", "space_group": "P2_1", "property": "orbital make-up of the electronic states", "method": {"name": "r²SCAN+U (U = 2.5 eV on Fe), with Löwdin's projections of the states", "program": "our DFT code", "known_error": "In our tests on eleven compounds of Cr to Ni, VASP's U, which acts on other orbitals than our DFT code's, gave the d states 1 to 9 points more of the valence edge, in one made the lowest empty state another band's, and moved the d states' centre up by up to 0.4 eV and the anion's p down by up to 0.6 in the five where those were compared, while another choice of orbitals often changes a share by 10 to 60% of itself."}, "notes": ["Our DFT code projects the states on free atoms' orbitals, made orthogonal by Löwdin's method, and our own script averages over energy, so counts and shares are approximate.", "A shell's centre is the mean energy of the middle 80% of its filled states, over all its element's atoms, and its marks are the means around their 10% and 90% points. Its count includes its share of the bonds, so a formally empty shell has one too.", "What a shell has below the lowest energy that is counted, as in the 2s bands of N, O and F, is left out, so its count can be short.", "Energies are from the valence-band top, and states are counted down to −12 eV, or −17 for Ba 5p. A shell may have gaps between its marks, so its centre is a mean and needn't be a level. Weight in a distant band can pull a mark far out, and the centre too.", "The U lowers the filled states of the shell that it acts on and raises the empty ones, so these figures depend on its size.", "The shares of the highest filled and the lowest empty state are means over any states that are degenerate with them. Those within 0.3 eV can differ, since a flatter band nearby can outweigh that state.", "The rest of the states lies in shells that aren't named, such as most elements' outer s, or in no orbital, as between the atoms. Most metals' empty p shells aren't projected on, so their neighbours' counts and shares take in part of that weight.", "The empty d shell of Ba is projected on for the shares, and not for the counts.", "The d shells of Ba and Yb are wide enough to take in part of the neighbours' states, so their weight in the filled states can be too high.", "These states are calculated without spin–orbit coupling, which would split Ba 5p and Yb 4f.", "The remaining notes are on the crystal's structure and ground state.", "r²SCAN binds trivalent Yb too weakly, by about 0.6 eV for each Yb atom beyond its usual error, and divalent YbCl₂ by 0.4, in our tests against measurement. It also puts Yb's filled 4f levels too high, which narrows the gap of a compound of divalent Yb or closes it.", "Beside the open 4f shell of trivalent Ce, Eu or Yb, the gap in r²SCAN+U usually opens at the 4f levels, and was 4 to 8 times too narrow in our tests on five oxides.", "r²SCAN+U can choose the wrong magnetic order, or give one to a crystal that really has none.", "With a U, an order of the d orbitals can distort a crystal far more than it really does."], "caution": "The crystal's structure or ground state is in some doubt; see the notes after the results.", "structure": {"cell": {"a": 6.232, "b": 9.126, "c": 6.285, "beta": 91.11}, "sites": [["Ba", "2a", 0.2363, 0, 0.2676], ["Yb", "2a", 0.2447, 0.2521, 0.7501], ["Fe", "2a", 0.0113, 0.8738, 0.771], ["Fe", "2a", 0.2384, 0.6273, 0.4911], ["Fe", "2a", 0.2845, 0.6313, 0.9715], ["Fe", "2a", 0.4987, 0.8706, 0.7339], ["O", "2a", 0.0279, 0.243, 0.4579], ["O", "2a", 0.0488, 0.7795, 0.0383], ["O", "2a", 0.2254, 0.4968, 0.7379], ["O", "2a", 0.2352, 0.4969, 0.2322], ["O", "2a", 0.2458, 0.0007, 0.7197], ["O", "2a", 0.4356, 0.2199, 0.0527], ["O", "2a", 0.461, 0.7716, 0.4431]], "relaxed_in": "r²SCAN+U (U = 2.5 eV on Fe)", "starting_structure": "a calculated one from the Materials Project"}, "values": {"filled_shells": {"Ba 5p": {"electrons_per_atom": 5.9, "centre_eV": -12.75, "lower_mark_eV": -12.9, "upper_mark_eV": -12.1}, "Yb 5d": {"electrons_per_atom": 1.2, "centre_eV": -4.54, "lower_mark_eV": -6.3, "upper_mark_eV": -2.3}, "Yb 4f": {"electrons_per_atom": 13.2, "centre_eV": -1.67, "lower_mark_eV": -2.7, "upper_mark_eV": -0.9}, "Fe 3d": {"electrons_per_atom": 6.1, "centre_eV": -4.56, "lower_mark_eV": -7.5, "upper_mark_eV": -1.1}, "O 2p": {"electrons_per_atom": 5.2, "centre_eV": -4.1, "lower_mark_eV": -6.2, "upper_mark_eV": -2.0}}, "shares_within_0.3_eV_of_the_valence_band_top_percent": {"Fe 3d": 72, "Yb 4f": 13, "O 2p": 12, "Yb 5d": 1, "the rest": 2}, "shares_within_0.3_eV_of_the_conduction_band_bottom_percent": {"Yb 4f": 77, "Fe 3d": 14, "O 2p": 7, "the rest": 1}, "shares_of_the_highest_filled_state_percent": {"Fe 3d": 67, "Yb 4f": 19, "O 2p": 12, "the rest": 1}, "shares_of_the_lowest_empty_state_percent": {"Yb 4f": 94, "O 2p": 3, "Fe 3d": 1, "the rest": 1}}, "ground_state": {"method": "r²SCAN+U", "program": "our DFT code", "energy_above_hull_meV_per_atom": 30, "magnetic_order": "ferrimagnetic"}, "notes_on_the_results": {"notes": ["The highest energy at which Ba 5p holds most of the states is −12.55 eV, and the next band begins 4.60 eV above that.", "The remaining notes are on the crystal's structure and ground state.", "The crystal's relaxation began in space group I-4 with 13 atoms in the primitive cell, and didn't keep that symmetry.", "One compound that might be among its lowest competing phases, Yb₄Fe₉O₁₇ (structure by analogy, space group C2, with 30 atoms in its primitive cell), went uncalculated, so the energy above the hull may be too low.", "The lowest calculated mixture of competing phases rests on the fitted energy of Fe, with which that metal's compounds are usually off by 0.1 eV for each of its atoms, and seldom by over 0.3. Alloys and other metal-rich compounds of Fe are left out in r²SCAN+U, and one of them might lower the mixture.", "Against the structure on which the magnetic orders were first compared, the lowest one's relaxation strains the crystal by up to 2.4% and shifts atoms by up to 0.20 Å.", "The electrons with a U may settle in several states, and this is the lowest that a search found in this cell.", "The ground state's band edges weren't searched for again with spin–orbit coupling, so its gap with that may be too wide."]}, "run_times": {"this_property": ["Our DFT code, r²SCAN+U single point with density of states, 2 runs (26 atoms, 100 k-points, 486-point k-mesh for the density of states, spin-polarised): 11 to 12 min each on 16 vCPUs (AMD EPYC).", "Of these, the runs added for the analysis of the shells (methods run: r²SCAN+U) used 3.1 vCPU-hours.", "Of these, the runs added for the analysis of the band edges (methods run: r²SCAN+U) used 3.0 vCPU-hours.", "A calculation may also rest on runs that weren't added for it."]}}